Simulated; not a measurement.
{"formula": "YZrZn17", "space_group": "R3m", "property": "orbital make-up of the electronic states", "method": {"name": "r²SCAN, with Löwdin's projections of the states", "program": "our DFT code", "known_error": "In our tests on 61 crystals, our DFT code and VASP agreed within 0.05 eV on a centre and 1 point on a share nine times in ten, but another choice of orbitals often changes a share by 10 to 60% of itself, and typically moves a centre by 0.1 eV, or by 0.3 for an early metal's d and 0.7 for a metal's p."}, "notes": ["Our DFT code projects the states on free atoms' orbitals, made orthogonal by Löwdin's method, and our own script averages over energy, so counts and shares are approximate.", "A shell's centre is the mean energy of the middle 80% of its filled states, over all its element's atoms, and its marks are the means around their 10% and 90% points. Its count includes its share of the bonds, so a formally empty shell has one too.", "In our tests against measurement (in arXiv:1505.05245 and arXiv:2007.11150), r²SCAN put the d states of Zn and Cd 1.6 to 3.2 eV too high.", "Energies are from the Fermi level, and states are counted down to −17 eV. A shell may have gaps between its marks, so its centre is a mean and needn't be a level. Weight in a distant band can pull a mark far out, and the centre too.", "Densities of states are of both spins, and are converged to about 5%, except beside narrow peaks and in dips. Those at the Fermi level are averaged over about 0.1 eV, so beside a steep edge they take in its tail.", "The d shell of Y is wide enough to take in part of the neighbours' states, so its weight in the filled states and at the Fermi level can be too high."], "caution": "Some of these results are doubtful; see the notes after them.", "structure": {"cell": {"a": 8.778, "c": 12.856}, "sites": [["Y", "3a", 0, 0, -0.0005], ["Zr", "3a", 0, 0, 0.3318], ["Zn", "3a", 0, 0, 0.5608], ["Zn", "3a", 0, 0, 0.7608], ["Zn", "9b", 0.1652, 0.8348, 0.1489], ["Zn", "9b", 0.169, 0.831, 0.4986], ["Zn", "9b", 0.1753, 0.8247, 0.8451], ["Zn", "18c", 0.0358, 0.367, 0.331]], "relaxed_in": "r²SCAN", "starting_structure": "a calculated one from the Alexandria database"}, "values": {"filled_shells": {"Y 4d": {"electrons_per_atom": 3.1, "centre_eV": -2.28, "lower_mark_eV": -7.0, "upper_mark_eV": -0.4}, "Zr 4d": {"electrons_per_atom": 3.8, "centre_eV": -1.93, "lower_mark_eV": -5.8, "upper_mark_eV": -0.4}, "Zn 3d": {"electrons_per_atom": 10.0, "centre_eV": -7.93, "lower_mark_eV": -8.7, "upper_mark_eV": -7.3}}, "states_at_the_fermi_level_per_eV_per_atom": 0.18, "mean_states_per_eV_per_atom_in_ranges_from_the_fermi_level": {"−1.5 to 0 eV": 0.3, "−0.3 to 0 eV": 0.2, "0 to 0.3 eV": 0.21, "0 to 1.5 eV": 0.26}, "shares_at_the_fermi_level_percent": {"Zr 4d": 21, "Y 4d": 17, "Zn 3d": 2, "the rest": 60}, "states_at_the_fermi_level_per_eV_per_atom_of_its_element": {"Y 4d": 0.59, "Zr 4d": 0.74, "Zn 3d": 0.005}}, "ground_state": {"method": "r²SCAN", "program": "our DFT code", "energy_above_hull_meV_per_atom": 3, "magnetic_order": "none"}, "notes_on_the_results": {"notes": ["Within 1.5 eV of the Fermi level the density of states, per eV and atom and averaged over about 0.1 eV, is highest (0.43) at the lower end of that range. Within 1.5 eV of the Fermi level it is lowest (0.18) at −0.05 eV.", "The rest of the states lies in shells that aren't named, such as most elements' outer s, or in no orbital, as between the atoms. At the Fermi level it is so large that the named shells are a poor description. Most metals' empty p shells aren't projected on, so their neighbours' counts and shares take in part of that weight."]}, "run_times": {"this_property": ["Our DFT code, r²SCAN single point with density of states (19 atoms, 6×6×6 k-mesh, 10×10×10 k-mesh for the density of states): 49 s on 16 vCPUs (AMD EPYC)."]}}